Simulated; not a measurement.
{"material": "Fd-3m LiGa(111) on P4/mmm TiAl(101)", "family": "joints between two conductors", "design": {"substrate": "TiAl", "film": "LiGa", "fit": 1}, "method": "One abrupt interface between two stoichiometric slabs in vacuum, at 0 K, with the film strained to the substrate. Each crystal was relaxed beforehand in r²SCAN+rVV10 in VASP. The learned potential PET-MAD ranked its faces and endings, and with D3 chose the arrangement, and but for a ferromagnet set the film's thinning and inner displacements and each slab's far face, which DFT holds as they are. r²SCAN+rVV10 in our DFT code (PAW, 480 eV, dipole correction) relaxed up to 6 Å on each side of the interface, and the same atoms of each slab alone, for up to three pairs of endings. The values are those of the pair with the highest work of separation less what its two cuts cost in the potential.", "check_against_measurements": {"summary": "The works were compared with published values for 30 pairs. The 6 pairs of solid elements, whose values rest on estimated surface energies, were 0.27 J/m² off (root mean square), but the 24 of a metal on a carbide, nitride or boride, mostly measured as liquid drops and then raised by 28% (the median by which the solid metals' calculated surface energies exceed their liquids' measured surface tensions), were 1.3 J/m² too high on average, and their differences hardly beat predicting none (1.15 against 1.26 J/m²). The work functions of 41 faces, nearly all of elements, were 0.31 eV off, and 0.11 eV too low on average. Works between other compounds, and the distance, are unchecked. About a fifth of the library was added after this comparison: most of its magnets, ordered alloys and semimetals, every crystal of over 24 atoms, and those with Pr, Nd or a noble gas.", "properties": {"work of separation": {"bar": "missed, with an error in a change of 1.18 J/m², against a bar of 0.45 and 1.44 for predicting no change", "least_change_taken_as_resolved": "1.45 J/m²"}, "contact potential": {"bar": "missed, with an error in a change of 0.41 eV, against a bar of 0.30 and 0.82 for predicting no change", "least_change_taken_as_resolved": "0.45 eV"}}}, "warnings": ["Nothing tests whether the two crystals would react, or whether this interface could be grown. Other faces, endings or oxygen contents can give very different values."], "caution": "Some of these results are doubtful; see the notes after them.", "substrate": {"formula": "TiAl", "space_group": "P4/mmm", "lattice_lengths_A": [2.806, 2.806, 4.061], "face": "(101)", "cells_in_the_ending": 1, "outer_planes_before_relaxing": "TiAl, TiAl at 2.3 Å", "bare_work_function_eV": 4.41}, "film": {"formula": "LiGa", "space_group": "Fd-3m", "lattice_lengths_A": [6.139, 6.139, 6.139], "face": "(111)", "cells_in_the_ending": 1, "outer_planes_before_relaxing": "Li, Ga at 0.9 Å, Ga at 1.8 Å, Li at 2.7 Å", "bare_work_function_eV": 3.08}, "fit": "6 cells of LiGa(111) on 7 of TiAl(101), with [1-21] along [12-1], in 97.0 Å² and 166 atoms; the film is strained by +0.3% and −1.2% in the plane and +0.3% along its normal", "values": {"work_of_separation_J_per_m2": 1.74, "shortest_distance_across_A": 2.5, "contact_potential_eV": -1.33}, "standard_errors": {}, "definitions": {"work_of_separation_J_per_m2": "The energy to part the interface into two relaxed slabs, with the film still strained.", "shortest_distance_across_A": "The shortest distance between an atom of the substrate and one of the film.", "contact_potential_eV": "The film's work function less the substrate's, on the bare faces that join."}, "search": ["the learned potential PET-MAD, with D3's dispersion, relaxed 32 placings, and has a work of separation of 1.89 J/m² for this one", "TiAl ends, before relaxing and in one cell of its face, in TiAl, TiAl at 2.3 Å", "LiGa ends, before relaxing and in one cell of its face, in Li, Ga at 0.9 Å, Ga at 1.8 Å, Li at 2.7 Å"], "other_endings": [], "bonding": "shortest distance across 2.50 Å (Li–Al, the film's atom first); contacts within 1.17 times their covalent radii and 0.7 Å of both atoms' shortest: Li–Al 7.2 per nm² at 2.50–2.81 Å, Ga–Ti 12.4 per nm² at 2.63–3.18 Å, Ga–Al 3.1 per nm² at 2.68–2.84 Å, Li–Ti 7.2 per nm² at 2.89–3.20 Å", "structure": {"cell_A": [[-5.612, 4.936, 0.0], [-8.419, -9.873, 0.0], [0.0, 0.0, 38.4]], "symbols": "Ti Al Ti Al Ti Al Ti Al Ti Al Ti Al Ti Al Ti Al Ti Al Ti Al Ti Al Ti Al Ti Al Ti Al Ti Al Ti Al Ti Al Ti Al Ti Al Ti Al Ti Al Ti Al Ti Al Ti Al Ti Al Ti Al Ti Al Ti Al Ti Al Ti Al Ti Al Ti Al Ti Al Ti Al Ti Al Li Ga Ga Li Li Ga Ga Li Li Ga Ga Li Li Ga Ga Li Li Ga Ga Li Li Ga Ga Li Li Ga Ga Li Li Ga Ga Li Li Ga Ga Li Li Ga Ga Li Li Ga Ga Li Li Ga Ga Li Li Ga Ga Li Li Ga Ga Li Li Ga Ga Li Li Ga Ga Li Li Ga Ga Li Li Ga Ga Li Li Ga Ga Li Li Ga Ga Li Li Ga Ga Li Li Ga Ga Li Li Ga Ga Li Li Ga Ga Li", "substrate_atoms": 70, "positions_from_the_learned_potential_A": [[-5.61, -6.37, 6.98], [-9.82, -3.88, 6.86], [-11.23, -4.78, 9.26], [-9.82, -2.31, 9.23], [-11.22, -3.19, 11.55], [-9.82, -0.72, 11.55], [-5.62, -6.51, 13.85], [-9.82, -4.07, 13.84], [-11.27, -4.99, 16.1], [-9.83, -2.5, 16.0], [-8.42, -1.43, 6.98], [-7.02, -3.88, 6.86], [-8.42, -4.78, 9.26], [-7.01, -2.31, 9.23], [-8.42, -3.19, 11.55], [-7.02, -0.72, 11.55], [-8.4, -1.6, 13.83], [-7.0, -4.08, 13.88], [-8.41, -4.93, 16.15], [-7.03, -2.49, 16.15], [-2.81, -1.43, 6.98], [-7.02, 1.05, 6.86], [-8.42, 0.16, 9.26], [-7.01, 2.63, 9.23], [-2.81, -3.19, 11.55], [-1.4, -0.72, 11.55], [-2.8, -1.6, 13.83], [-7.02, 0.86, 13.86], [-8.43, -0.01, 16.2], [-7.01, 2.46, 16.09], [-5.61, -1.43, 6.98], [-4.21, -3.88, 6.86], [-5.61, -4.78, 9.26], [-4.21, -2.31, 9.23], [-5.61, -3.19, 11.55], [-4.21, -0.72, 11.55], [-5.61, -1.59, 13.81], [-4.22, -4.09, 13.87], [-5.62, -4.94, 16.31], [-4.18, -2.5, 16.01], [-5.61, 3.51, 6.98], [-4.21, 1.05, 6.86], [-5.61, 0.16, 9.26], [-4.21, 2.63, 9.23], [-5.61, 1.75, 11.55], [-12.63, -5.66, 11.55], [-5.61, 3.36, 13.84], [-4.22, 0.87, 13.85], [-5.62, -0.07, 16.16], [-4.24, 2.43, 16.12], [-11.23, -6.37, 6.98], [-1.4, 1.05, 6.86], [-2.81, 0.16, 9.26], [-9.82, -7.25, 9.23], [-2.81, 1.75, 11.55], [-9.82, -5.66, 11.55], [-11.23, -6.54, 13.82], [-1.41, 0.87, 13.85], [-2.84, -0.01, 16.12], [-9.82, -7.41, 16.12], [-8.42, -6.37, 6.98], [-12.63, -3.88, 6.86], [-8.42, -9.72, 9.26], [-7.01, -7.25, 9.23], [-8.42, -8.13, 11.55], [-7.02, -5.66, 11.55], [-8.44, -6.53, 13.84], [-12.64, -4.06, 13.86], [-0.06, 0.02, 16.21], [-6.99, -7.4, 16.13], [-8.02, -6.23, 31.54], [-5.67, -5.39, 30.5], [-11.75, -2.92, 29.78], [-8.0, -6.2, 28.81], [-5.65, -5.36, 27.85], [-11.72, -2.88, 26.97], [-7.98, -6.17, 26.09], [-5.64, -5.35, 25.2], [-11.72, -2.88, 24.31], [-7.98, -6.17, 23.42], [-5.67, -5.37, 22.59], [-11.55, -2.64, 21.03], [-8.07, -6.08, 20.86], [-5.64, -5.06, 19.95], [-11.93, -3.83, 18.41], [-10.01, -1.94, 18.46], [-5.21, -2.94, 31.54], [-2.86, -2.1, 30.5], [-8.94, 0.37, 29.78], [-5.19, -2.91, 28.81], [-2.84, -2.07, 27.85], [-8.92, 0.41, 26.97], [-5.17, -2.88, 26.09], [-2.83, -2.06, 25.2], [-8.91, 0.41, 24.31], [-5.17, -2.88, 23.42], [-2.79, -2.03, 22.58], [-3.68, -4.2, 21.55], [-5.78, -2.22, 20.5], [-2.98, -2.18, 19.95], [-9.02, 0.49, 18.82], [-6.34, 1.64, 18.44], [-9.42, -2.11, 31.54], [-7.07, -1.28, 30.5], [-7.54, -3.74, 29.78], [-9.4, -2.09, 28.81], [-7.05, -1.25, 27.85], [-7.52, -3.7, 26.97], [-9.38, -2.06, 26.09], [-7.04, -1.23, 25.2], [-7.51, -3.7, 24.31], [-9.38, -2.06, 23.42], [-7.06, -1.2, 22.61], [-7.48, -3.7, 21.72], [-8.63, -1.66, 20.54], [-7.03, -1.0, 18.34], [-7.51, -3.71, 18.64], [-5.11, -2.74, 18.3], [-2.4, 0.35, 31.54], [-8.48, -8.68, 30.5], [-6.13, 3.66, 29.78], [-2.39, 0.38, 28.81], [-8.46, -8.65, 27.85], [-6.11, 3.7, 26.97], [-2.37, 0.41, 26.09], [-8.45, -8.64, 25.2], [-6.11, 3.7, 24.31], [-2.37, 0.41, 23.42], [-8.43, -8.68, 22.44], [-6.15, 3.42, 21.07], [-2.34, 0.26, 20.79], [-8.49, -8.71, 19.73], [-1.51, -0.73, 18.43], [-4.5, 3.71, 18.48], [-6.61, 1.18, 31.54], [-4.27, 2.01, 30.5], [-4.73, -0.45, 29.78], [-6.6, 1.2, 28.81], [-4.25, 2.04, 27.85], [-4.71, -0.41, 26.97], [-6.58, 1.24, 26.09], [-4.24, 2.06, 25.2], [-4.71, -0.41, 24.31], [-6.58, 1.24, 23.42], [-4.21, 2.08, 22.62], [-4.61, -0.36, 21.72], [-6.8, 0.63, 20.68], [-4.31, 1.88, 20.15], [-4.33, -0.26, 18.7], [-2.48, 1.65, 18.4], [-12.23, -5.41, 31.54], [-9.88, -4.57, 30.5], [-10.34, -7.03, 29.78], [-12.21, -5.38, 28.81], [-9.86, -4.54, 27.85], [-10.32, -7.0, 26.97], [-12.19, -5.35, 26.09], [-9.85, -4.52, 25.2], [-10.32, -6.99, 24.31], [-12.19, -5.35, 23.42], [-9.88, -4.52, 22.57], [-10.32, -7.09, 21.13], [-12.08, -5.3, 20.81], [-9.66, -4.08, 20.04], [-10.09, -5.8, 18.36], [-7.45, -6.4, 18.5]], "relaxed_positions_A": [[-5.61, -6.37, 6.98], [-9.82, -3.88, 6.86], [-11.23, -4.78, 9.26], [-9.82, -2.31, 9.23], [-11.22, -3.19, 11.55], [-9.82, -0.72, 11.55], [-5.61, -6.55, 13.86], [-9.81, -4.08, 13.83], [-11.27, -4.96, 16.08], [-9.8, -2.52, 16.03], [-8.42, -1.43, 6.98], [-7.02, -3.88, 6.86], [-8.42, -4.78, 9.26], [-7.01, -2.31, 9.23], [-8.42, -3.19, 11.55], [-7.02, -0.72, 11.55], [-8.38, -1.64, 13.85], [-6.99, -4.09, 13.88], [-8.39, -4.94, 16.13], [-7.01, -2.49, 16.17], [-2.81, -1.43, 6.98], [-7.02, 1.05, 6.86], [-8.42, 0.16, 9.26], [-7.01, 2.63, 9.23], [-2.81, -3.19, 11.55], [-1.4, -0.72, 11.55], [-2.79, -1.63, 13.84], [-7.0, 0.86, 13.86], [-8.41, -0.0, 16.18], [-6.98, 2.45, 16.1], [-5.61, -1.43, 6.98], [-4.21, -3.88, 6.86], [-5.61, -4.78, 9.26], [-4.21, -2.31, 9.23], [-5.61, -3.19, 11.55], [-4.21, -0.72, 11.55], [-5.6, -1.62, 13.83], [-4.2, -4.1, 13.87], [-5.58, -4.95, 16.28], [-4.15, -2.5, 16.05], [-5.61, 3.51, 6.98], [-4.21, 1.05, 6.86], [-5.61, 0.16, 9.26], [-4.21, 2.63, 9.23], [-5.61, 1.75, 11.55], [-12.63, -5.66, 11.55], [-5.6, 3.35, 13.84], [-4.22, 0.86, 13.87], [-5.61, -0.07, 16.18], [-4.22, 2.42, 16.12], [-11.23, -6.37, 6.98], [-1.4, 1.05, 6.86], [-2.81, 0.16, 9.26], [-9.82, -7.25, 9.23], [-2.81, 1.75, 11.55], [-9.82, -5.66, 11.55], [-11.22, -6.55, 13.82], [-1.4, 0.86, 13.86], [-2.82, -0.01, 16.14], [-9.83, -7.39, 16.12], [-8.42, -6.37, 6.98], [-12.63, -3.88, 6.86], [-8.42, -9.72, 9.26], [-7.01, -7.25, 9.23], [-8.42, -8.13, 11.55], [-7.02, -5.66, 11.55], [-8.43, -6.55, 13.84], [-12.64, -4.07, 13.85], [-0.05, 0.03, 16.21], [-6.98, -7.39, 16.12], [-8.04, -6.25, 31.62], [-5.7, -5.42, 30.57], [-11.78, -2.94, 29.86], [-8.03, -6.23, 28.88], [-5.68, -5.39, 27.93], [-11.75, -2.91, 27.04], [-8.01, -6.19, 26.16], [-5.67, -5.37, 25.28], [-11.75, -2.9, 24.39], [-8.01, -6.19, 23.5], [-5.69, -5.4, 22.66], [-11.63, -2.68, 21.16], [-8.07, -6.09, 20.9], [-5.69, -5.12, 20.0], [-12.03, -3.89, 18.41], [-10.06, -2.02, 18.5], [-5.24, -2.96, 31.62], [-2.89, -2.13, 30.57], [-8.97, 0.35, 29.86], [-5.22, -2.94, 28.88], [-2.87, -2.1, 27.93], [-8.95, 0.38, 27.04], [-5.2, -2.9, 26.16], [-2.86, -2.08, 25.28], [-8.94, 0.39, 24.39], [-5.2, -2.9, 23.5], [-2.82, -2.06, 22.63], [-3.66, -4.3, 21.62], [-5.79, -2.28, 20.55], [-3.02, -2.21, 19.98], [-9.09, 0.45, 18.8], [-6.41, 1.63, 18.48], [-9.45, -2.14, 31.62], [-7.1, -1.3, 30.57], [-7.57, -3.77, 29.86], [-9.43, -2.11, 28.88], [-7.08, -1.28, 27.93], [-7.54, -3.73, 27.04], [-9.41, -2.08, 26.16], [-7.07, -1.26, 25.28], [-7.54, -3.73, 24.39], [-9.41, -2.08, 23.5], [-7.09, -1.22, 22.67], [-7.5, -3.73, 21.81], [-8.62, -1.69, 20.55], [-7.04, -0.98, 18.38], [-7.58, -3.8, 18.64], [-5.2, -2.75, 18.3], [-2.43, 0.33, 31.62], [-8.51, -8.71, 30.57], [-6.16, 3.64, 29.86], [-2.42, 0.36, 28.88], [-8.49, -8.68, 27.93], [-6.14, 3.67, 27.04], [-2.4, 0.39, 26.16], [-8.48, -8.66, 25.28], [-6.14, 3.68, 24.39], [-2.4, 0.39, 23.5], [-8.46, -8.7, 22.54], [-6.17, 3.42, 21.15], [-2.37, 0.25, 20.85], [-8.51, -8.75, 19.86], [-1.52, -0.69, 18.45], [-4.48, 3.66, 18.5], [-6.64, 1.15, 31.62], [-4.3, 1.99, 30.57], [-4.76, -0.48, 29.86], [-6.63, 1.18, 28.88], [-4.28, 2.01, 27.93], [-4.74, -0.44, 27.04], [-6.6, 1.21, 26.16], [-4.27, 2.03, 25.28], [-4.73, -0.44, 24.39], [-6.6, 1.21, 23.5], [-4.26, 2.07, 22.68], [-4.64, -0.39, 21.78], [-6.8, 0.64, 20.75], [-4.33, 1.86, 20.22], [-4.34, -0.25, 18.71], [-2.42, 1.73, 18.47], [-12.25, -5.43, 31.62], [-9.91, -4.59, 30.57], [-10.37, -7.06, 29.86], [-12.24, -5.4, 28.88], [-9.89, -4.57, 27.93], [-10.35, -7.02, 27.04], [-12.22, -5.37, 26.16], [-9.88, -4.55, 25.28], [-10.35, -7.02, 24.39], [-12.22, -5.37, 23.5], [-9.91, -4.55, 22.67], [-10.33, -7.1, 21.2], [-12.11, -5.34, 20.87], [-9.71, -4.1, 20.21], [-10.01, -5.58, 18.3], [-7.54, -6.45, 18.49]], "largest_force_eV_per_A": 0.047}, "notes_on_the_results": {"warnings": ["The interface has rearranged, moving an atom of Ga in LiGa by 1.7 Å. The work includes that, and another search could end elsewhere."]}, "run_times": ["structure search with the learned potential PET-MAD and D3 (166 atoms): 329 s on 16 vCPUs (AMD EPYC).", "r²SCAN+rVV10 relaxation of a slab in our DFT code, 3 runs (70 to 166 atoms): 36 to 213 s each on 16 vCPUs (AMD EPYC).", "r²SCAN+rVV10 single point of a slab in our DFT code, 3 runs (70 to 166 atoms): 49 to 481 s each on 16 vCPUs (AMD EPYC)."]}